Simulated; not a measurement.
{"formula": "MgCdGe2As4", "space_group": "I-4", "property": "band gap under pressure", "method": {"name": "r²SCAN+rVV10, from cells of slightly less and more volume with the shape and atoms relaxed, at 0 K", "program": "dft", "known_error": "In our tests of r²SCAN on nine mostly stiff crystals without moments, the gap's dE/d ln V was on average 1.0 eV from the measured one and its dE/dP 7 meV per GPa, though a soft crystal's error per GPa can be many times that."}, "caution": "The crystal's structure or ground state is in some doubt; see the notes after the results.", "structure": {"cell": {"a": 5.949, "c": 11.142}, "sites": [["Mg", "2a", 0, 0, 0], ["Cd", "2c", 0, 0.5, 0.25], ["Ge", "2b", 0, 0, 0.5], ["Ge", "2d", 0, 0.5, 0.75], ["As", "8g", 0.2232, 0.2532, 0.6232]], "relaxed_in": "r²SCAN+rVV10", "starting_structure": "a calculated one from the Open Quantum Materials Database"}, "values": {"gap_slope_with_pressure_meV_per_GPa": 97.5, "gap_slope_with_log_volume_eV": -6.1, "least_direct_gap_slope_with_log_volume_eV": -6.1, "hydrostatic_bulk_modulus_GPa": 62.5}, "ground_state": {"method": "r²SCAN+rVV10", "program": "dft", "energy_above_hull_meV_per_atom": 6, "band_gap_eV": 0.78, "magnetic_order": "none"}, "notes_on_the_results": {"notes": ["With 2% less and more volume (steps of 0.02 in ln V), and the shape and atoms relaxed, the pressure changes by +1.31 and −1.19 GPa, which is a bulk modulus of 62.5 GPa. Each 1% of volume changes a by 0.29% and c by 0.42%.", "The r²SCAN+rVV10 gap changes by +124 meV when squeezed and by −120 meV when stretched, so dE/d ln V is −6.10 eV and dE/dP is 97.5 meV per GPa.", "The gap stays direct, so the least direct gap has nearly the same slope.", "The remaining notes are on the crystal's structure and ground state.", "At its size, the gap in r²SCAN+rVV10 is typically 20 to 40% too narrow, by our tests, and can be under half the real one."]}, "run_times": {"this_property": ["r²SCAN+rVV10 relaxation in a fixed cell, 7 runs (8 atoms, 200 k-points): from 7 s (1 step) to 21 s (3 steps) on 16 vCPUs (AMD EPYC), summing to 80 s.", "r²SCAN+rVV10 single point with band energies, 3 runs (8 atoms, 128 k-points, bands at 44 k-points): 20 to 22 s each on 4 vCPUs, summing to 63 s.", "Together these used 26 vCPU-minutes."]}}